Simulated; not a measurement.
{"series": "GaSe-type AlSe on one layer, antiparallel, on a common lattice", "what_changes": "the lower layer", "about": "These values are gathered from the members' own records, and the series may have further members that aren't given here. A pair of members is compared in the methods that have both. The methods disagree on it if two put it in opposite orders, each by more than any stated margin, and it's otherwise too close to tell if one is within that margin. Signs are counted likewise. A percentage is null where the mean size is within the margin. Agreement between methods doesn't show that they're right.", "quantities": [{"quantity": "the size of the change in the potential's step between the two hollow stackings, in mV", "methods_and_checks": ["Plane-wave PAW DFT in VASP, for free-standing layers with static nuclei, each in its method's own structure. Any values in HSE06 or the RPA are instead single points on the r²SCAN+rVV10 structures. Each layer's type of structure is assumed, and it may never have been made in that form. r²SCAN+rVV10's steps are 10% off measured ones in bilayers and 20% in thicker stacks, for BN and dichalcogenides. It puts MoS₂'s above those of WS₂, MoSe₂ and WSe₂, where the one study of all four puts it lowest. Barriers, binding energies and gaps weren't checked against measurements, and the one wall's width that was is 51% too large. "], "members": [{"member": "GaSe", "r²SCAN+rVV10": 16.9, "LDA": 28.0, "HSE06-D3(BJ)": 15.4}, {"member": "HfSe₂", "r²SCAN+rVV10": 66.1, "LDA": 114.7, "HSE06-D3(BJ)": 55.3}, {"member": "PtSe₂", "r²SCAN+rVV10": 72.3, "LDA": 116.8, "HSE06-D3(BJ)": 68.6}, {"member": "SnS₂", "r²SCAN+rVV10": 43.9, "LDA": 87.7, "HSE06-D3(BJ)": 31.5}, {"member": "ZrS₂", "r²SCAN+rVV10": 41.1, "LDA": 87.7, "HSE06-D3(BJ)": 27.0}], "agreement": {"margin": 1.0, "all methods": {"on_each_member's_sign": {"agree": 5, "disagree": 0}, "on_each_pair's_order": {"agree": 8, "disagree": 0, "too_close_to_tell": 2}}, "LDA against r²SCAN+rVV10": {"on_each_member's_sign": {"agree": 5, "disagree": 0}, "on_each_pair's_order": {"agree": 9, "disagree": 0, "too_close_to_tell": 1}, "mean_difference": 38.9, "mean_absolute_difference_as_percent_of_the_mean_size": 81.0, "mean_absolute_difference_in_changes_between_members_as_percent_of_their_mean_size": 57.3}, "HSE06-D3(BJ) against r²SCAN+rVV10": {"on_each_member's_sign": {"agree": 5, "disagree": 0}, "on_each_pair's_order": {"agree": 10, "disagree": 0}, "mean_difference": -8.5, "mean_absolute_difference_as_percent_of_the_mean_size": 17.7, "mean_absolute_difference_in_changes_between_members_as_percent_of_their_mean_size": 25.0}}}, {"quantity": "the barrier to sliding out of the lower hollow, in meV per cell"}, {"quantity": "the binding energy, in meV/Å²"}, {"quantity": "the spacing in the lower hollow, in Å", "methods_and_checks": ["Plane-wave PAW DFT in VASP, for free-standing layers with static nuclei, each in its method's own structure. Any values in HSE06 or the RPA are instead single points on the r²SCAN+rVV10 structures. Each layer's type of structure is assumed, and it may never have been made in that form. r²SCAN+rVV10's steps are 10% off measured ones in bilayers and 20% in thicker stacks, for BN and dichalcogenides. It puts MoS₂'s above those of WS₂, MoSe₂ and WSe₂, where the one study of all four puts it lowest. Barriers, binding energies and gaps weren't checked against measurements, and the one wall's width that was is 51% too large. "], "members": [{"member": "GaSe", "r²SCAN+rVV10": 3.358, "LDA": 3.174}, {"member": "GaSe-type AlSe", "r²SCAN+rVV10": 3.388, "LDA": 3.202}, {"member": "HfSe₂", "r²SCAN+rVV10": 3.251, "LDA": 3.013}, {"member": "PtSe₂", "r²SCAN+rVV10": 3.221, "LDA": 2.986}, {"member": "SnS₂", "r²SCAN+rVV10": 3.209, "LDA": 2.968}, {"member": "ZrS₂", "r²SCAN+rVV10": 3.171, "LDA": 2.951}], "agreement": {"margin": 0.005, "all methods": {"on_each_member's_sign": {"agree": 6, "disagree": 0}, "on_each_pair's_order": {"agree": 14, "disagree": 0, "too_close_to_tell": 1}}, "LDA against r²SCAN+rVV10": {"on_each_member's_sign": {"agree": 6, "disagree": 0}, "on_each_pair's_order": {"agree": 15, "disagree": 0}, "mean_difference": -0.217, "mean_absolute_difference_as_percent_of_the_mean_size": 6.7, "mean_absolute_difference_in_changes_between_members_as_percent_of_their_mean_size": 29.2}}}, {"quantity": "the gap in the hollow that is lower in r²SCAN+rVV10, in eV", "methods_and_checks": ["Plane-wave PAW DFT in VASP, for free-standing layers with static nuclei, each in its method's own structure. Any values in HSE06 or the RPA are instead single points on the r²SCAN+rVV10 structures. Each layer's type of structure is assumed, and it may never have been made in that form. r²SCAN+rVV10's steps are 10% off measured ones in bilayers and 20% in thicker stacks, for BN and dichalcogenides. It puts MoS₂'s above those of WS₂, MoSe₂ and WSe₂, where the one study of all four puts it lowest. Barriers, binding energies and gaps weren't checked against measurements, and the one wall's width that was is 51% too large. "], "members": [{"member": "GaSe", "r²SCAN+rVV10": 1.935, "LDA": 1.514, "HSE06": 2.313}, {"member": "GaSe-type AlSe", "r²SCAN+rVV10": 1.901, "LDA": 1.505, "HSE06": 2.288}, {"member": "HfSe₂", "r²SCAN+rVV10": 0.913, "LDA": 0.317, "HSE06": 1.262}, {"member": "PtSe₂", "r²SCAN+rVV10": 1.405, "LDA": 1.143, "HSE06": 1.826}, {"member": "SnS₂", "r²SCAN+rVV10": 0.924, "LDA": 0.707, "HSE06": 1.399}, {"member": "ZrS₂", "r²SCAN+rVV10": 0.873, "LDA": 0.627, "HSE06": 1.315}]}]}